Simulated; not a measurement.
{"material": "amorphous W₆₁Si₁₇Zr₁₃Ti₉", "nominal_atomic_percent": {"Si": 17.0, "Ti": 9.0, "W": 61.0, "Zr": 13.0}, "how_its_cells_were_made": "The learned potential PET-MAD-S 1.6 cooled 6 melts of about 100 atoms (starting temperature 3000 to 3600 K) at 33 to 40 K/ps, with its pressure corrected to DFT's, to 45% of their starting temperature, and then to 300 K in a few ps. VASP, in r²SCAN at one k-point, without spin, then relaxed each glass's atoms and volume at 0 K. So fast a quench leaves more disorder than a real glass has, and the composition may really crystallise or unmix.", "cells": 6, "density": {"method": "The volume that VASP's r²SCAN gave after the learned potential's quench.", "known_error": "Against 31 measured amorphous metals it was 3% high on average, and its root-mean-square error in a change was 9%.", "g_per_cm3": 13.3}, "resistivity": {"method": "Calculated by the Kubo–Greenwood formula, in r²SCAN without spin, by our plane-wave PAW DFT code, at 500 eV on a shifted 3×3×3 mesh. The formula's delta function is broadened to a half-width of 0.1 eV at 1/e of its height. The cells' conductivities are averaged over the axes and then over the cells. The structure is VASP's relaxed one, with no thermal motion, so the temperature enters only by the Fermi function. Spin–orbit coupling, localisation beyond the cell, and a real sample's impurities, voids and surfaces are left out.", "known_error": "It narrowly missed our bar on 93 measured amorphous metals with under 40% of Mn, Fe and Co. It was about 10% low on average, and the root-mean-square error of the logarithm was 26% (32% among films), against 53% for one constant. By a split made afterwards, the 71 that are based on transition metals give 21% against 28%, with 83% of clearly different pairs in the right order, where our bar is 85%. All ten that measure over 300 µΩ cm came out at 0.4 to 0.7 of that. Only one of the 93 held nitrogen, and none was a boride or phosphide of an early transition metal.", "numerical_tests": "In tests on other cells, a 4×4×4 mesh moved seven resistivities by −2 to +7%. In PBEsol, 200 atoms moved three glasses' by about 1%, and raised a better conductor's by 19%. Our own sum on VASP's matrix elements agreed within 3% in three cells, in r²SCAN and PBEsol.", "cautions": ["Some of these results are doubtful; see the notes after them."], "at_300_k_microohm_cm": 178.0, "its_standard_error_over_the_cells": 2.0, "by_cell_microohm_cm": {"1": 180.0, "2": 179.0, "3": 184.0, "4": 177.0, "5": 175.0, "6": 174.0}, "at_other_broadenings_microohm_cm": {"0.05 eV": 183.0, "0.2 eV": 172.0, "0.4 eV": 162.0}, "notes_on_the_results": {"cautions": ["In cells 1, 2 and 5, the program found no broadening at which the conductivity is level at 300 K.", "Among the checked alloys that were calculated at 100 to 200 µΩ cm, one constant did as well as this method (22%), so a small difference from another such alloy may not be real."]}}, "thermal_conductivity": {"method": "The electrons' part is from the same Kubo–Greenwood sums, in r²SCAN without spin, by our plane-wave PAW DFT code. The vibrations' part is by the harmonic theory of Allen and Feldman, in r²SCAN without spin, by our plane-wave PAW DFT code. That relaxed the atoms of cells 1 and 2 again, and found the force constants by perturbation theory, at 500 eV and Γ with the levels smeared by 0.2 eV. They were interpolated to 4×4×4 wavevectors, and the theory's delta function was given a standard deviation of 0.5 to 0.51 meV. The structure is frozen at every temperature. Anharmonicity and the long free paths of sound waves are left out.", "known_error": "It failed our check on 17 totals from laboratories, with a root-mean-square error of the logarithm of 44%, against 42% for a guess from one resistivity for all. Without one paper's three Fe–Sn films, whose values are indirect, those are 27 and 39%. By a split made afterwards, the seven non-magnetic ones, all bulk glasses of Zr or Pd, give 9 and 15%, but are too few to judge by. The electrons' part has the resistivity's error. In five non-magnetic glasses the vibrations' part was 0.4 to 0.8 of what the measured total leaves after the Wiedemann–Franz law. Only room temperature was compared.", "total_at_300_k_w_per_m_k": 4.62, "electrons_part_at_300_k_w_per_m_k": 4.16, "their_lorenz_number_v2_per_k2": 2.47e-08, "vibrations_part_at_300_k_w_per_m_k": 0.46, "total_by_temperature_w_per_m_k": {"100 K": 1.75, "150 K": 2.48, "200 K": 3.2, "250 K": 3.91, "300 K": 4.62, "400 K": 6.07, "500 K": 7.53, "600 K": 9.04}}, "thermopower": {"method": "The same Kubo–Greenwood sums, in r²SCAN without spin, by our plane-wave PAW DFT code.", "known_error": "It isn't converged in the mesh or the broadening, and halving or doubling that flipped its sign in about a third of 270 alloys. In three papers' nine glasses, eight of them based on Ca or Ga, its sign was right, and its root-mean-square error was 4 µV/K, against 6 for guessing zero. It didn't follow their changes with composition.", "at_300_k_microvolt_per_k": -2.0, "its_standard_error_over_the_cells": 0.6, "at_other_broadenings_microvolt_per_k": {"0.05 eV": -2.1, "0.2 eV": 0.0}}, "density_of_states": {"method": "Our sums over the same levels, in r²SCAN without spin, by our plane-wave PAW DFT code, each broadened by exp(−x²/s²) with s = 0.15 eV, and counting both spins.", "known_error": "It wasn't checked against measurements. A measured Sommerfeld coefficient is larger than the bare one, by the electrons' coupling to vibrations and spins.", "at_the_fermi_level_per_ev_and_atom": 0.64, "bare_sommerfeld_coefficient_mj_per_k2_and_mole_of_atoms": 1.5, "by_depth_below_the_fermi_level_per_ev_and_atom": {"0.5 eV": 0.77, "1 eV": 0.88, "1.5 eV": 0.97, "2 eV": 1.04, "2.5 eV": 1.06, "3 eV": 0.95, "3.5 eV": 0.82, "4 eV": 0.69, "4.5 eV": 0.61, "5 eV": 0.54, "5.5 eV": 0.41, "6 eV": 0.32, "6.5 eV": 0.22, "7 eV": 0.11, "7.5 eV": 0.06, "8 eV": 0.04}}, "thermodynamics": {"method": "Our harmonic sums over the modes of cells 1 and 2, in r²SCAN without spin, by our plane-wave PAW DFT code, at constant volume and with no part for electrons or spins.", "known_error": "They weren't checked against measurements. They leave out anharmonicity, expansion, the glass transition and the configurational entropy.", "heat_capacity_j_per_g_k": {"100 K": 0.116, "150 K": 0.145, "200 K": 0.16, "250 K": 0.169, "300 K": 0.174, "400 K": 0.179, "500 K": 0.182, "600 K": 0.184}, "vibrational_entropy_at_300_k_j_per_k_and_mole_of_atoms": 33.8, "zero_point_energy_mev_per_atom": 33.1}, "run_times": ["r²SCAN ground state and Kubo–Greenwood sums in our DFT code, 6 runs (100 atoms): 250 to 323 s each on 16 vCPUs (AMD EPYC).", "r²SCAN relaxation, perturbation theory and Allen–Feldman sums in our DFT code, 2 runs (100 atoms): 805 to 810 s each on 16 vCPUs (AMD EPYC)."]}